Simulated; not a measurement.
{"material": "amorphous Ga₀.₇Hf₀.₃O₁.₂N₀.₃ on GaN", "family": "amorphous insulators on GaN and silicon carbide", "design": {"channel": "GaN", "host": "Ga", "guest": "Hf", "share": 0.3, "nitrogen": 0.2}, "what": "one cell of amorphous Ga₀.₇Hf₀.₃O₁.₂N₀.₃", "formula": "Ga32Hf14N14O55", "method": "Quenched from the melt with the learned potential PET-MAD, which also gave the vibrations, and relaxed with its cell in r²SCAN (our DFT code). The gap with vibrations is from one snapshot, so its difference from the gap at rest is noisy. A gap is at Γ. It passes over one filled level for every 20 anions, and up to as many empty ones that are spread over fewer than ten atoms. The optical permittivity is from r²SCAN in VASP.", "check_against_measurements": {"summary": "Barriers for holes were compared with 18 photoemission values from three groups, mostly of simple oxides on GaN. A change of insulator within one group's values was 0.63 eV off, against 1.03 eV for predicting no change, but among the metal oxides alone it was hardly better than predicting no change. Barriers for electrons failed the same check (1.6 eV off, no better than no change), and oxynitrides, the interface's own dipole and the other properties are unchecked.", "properties": {"barrier for holes": {"bar": "missed, with an error in a change of 0.63 eV, where 0.5 was allowed and predicting no change gives 1.03", "least_change_taken_as_resolved": "0.65 eV"}}, "failed": {"barrier for electrons": "an error in a change of 1.63 eV, against a bar of 0.50 and 1.60 for predicting no change"}}, "known_limit": "Against 12 measured cases on GaN and SiC, ten of this method's conduction edges were within about 0.8 eV, as often high as low. MgO's was about 3 eV too low, and that of an oxide of Al and Ti 1.5 eV too high. So a change in the barrier for electrons between insulators was no better than predicting none.", "caveats": ["By our own rule, a cell is partly crystallised if its cations' strongest Bragg peak is over half a perfect crystal's. Glassy ones have 0.15 to 0.4 of it, and some lie between.", "The hybrid's gaps of these glasses can miss those of real films by about 2 eV either way. Silica's is 9.9 eV against a measured 8.9 (Afanas'ev and Stesmans, 2000), and MgO's barriers on GaN are 2.3 eV for holes and 0.1 for electrons, against a measured 1.2 and 2.8 (Supardan and colleagues, 2019)."], "quench_ps": 14.1, "partly_crystallised": false, "density_g_cm3": 6.314, "optical_permittivity_zz": 3.793, "gap_ev": {"r2scan": 3.016, "hse06": 3.949, "dielectric_dependent_pbe0": 4.8, "dielectric_dependent_pbe0_with_vibrations": 4.62}, "cations": {"Ga": {"anions_around": 4.406, "median_bond_angstrom": 1.917}, "Hf": {"anions_around": 6.214, "median_bond_angstrom": 2.14}}, "largest_force_left_ev_angstrom": 0.058, "structure_from_learned_potential": {"lattice_angstrom": [[11.588, 0.0, 0.0], [0.0, 11.588, 0.0], [0.0, 0.0, 11.588]], "sites_fractional": [["O", 0.9533, 0.0252, 0.0928], ["O", 0.8644, 0.3549, 0.2016], ["O", 0.0181, 0.197, 0.8318], ["O", 0.9734, 0.5618, 0.0463], ["Ga", 0.4302, 0.6987, 0.0063], ["O", 0.2101, 0.9342, 0.199], ["O", 0.3689, 0.6494, 0.87], ["Ga", 0.959, 0.013, 0.4552], ["Hf", 0.6856, 0.6538, 0.1145], ["Ga", 0.9425, 0.8854, 0.7857], ["N", 0.0089, 0.7363, 0.8133], ["Ga", 0.1984, 0.0815, 0.3386], ["Ga", 0.7176, 0.6459, 0.5168], ["O", 0.1826, 0.6243, 0.9744], ["Ga", 0.6059, 0.5587, 0.7218], ["O", 0.8384, 0.2001, 0.3779], ["Ga", 0.5232, 0.4213, 0.9554], ["Hf", 0.7679, 0.8212, 0.3109], ["Ga", 0.457, 0.2119, 0.2725], ["Ga", 0.1248, 0.5094, 0.0803], ["O", 0.5508, 0.1153, 0.1683], ["N", 0.8002, 0.8827, 0.8813], ["O", 0.6246, 0.0383, 0.9574], ["O", 0.3944, 0.1459, 0.988], ["Ga", 0.2525, 0.5055, 0.8722], ["Ga", 0.9156, 0.5857, 0.8965], ["O", 0.4416, 0.3293, 0.132], ["N", 0.7616, 0.8566, 0.1349], ["O", 0.0148, 0.8904, 0.543], ["N", 0.0387, 0.0581, 0.3112], ["O", 0.2341, 0.5477, 0.7164], ["Ga", 0.9699, 0.6765, 0.1747], ["O", 0.7665, 0.147, 0.181], ["Hf", 0.1259, 0.7882, 0.9449], ["Hf", 0.4951, 0.6718, 0.3869], ["O", 0.8688, 0.4129, 0.8933], ["Hf", 0.3738, 0.6803, 0.7019], ["Ga", 0.0054, 0.3343, 0.9208], ["N", 0.2416, 0.4269, 0.1657], ["O", 0.3704, 0.3929, 0.9161], ["O", 0.8205, 0.6581, 0.2226], ["N", 0.6343, 0.3022, 0.9943], ["O", 0.2771, 0.8781, 0.9599], ["O", 0.2185, 0.4511, 0.4397], ["Ga", 0.3955, 0.489, 0.1674], ["Hf", 0.2677, 0.8415, 0.5114], ["O", 0.6244, 0.4461, 0.8276], ["O", 0.6123, 0.5461, 0.4563], ["N", 0.5709, 0.7797, 0.0124], ["N", 0.3913, 0.8234, 0.3711], ["Hf", 0.9349, 0.1821, 0.2092], ["Hf", 0.2816, 0.2916, 0.039], ["Ga", 0.5489, 0.4091, 0.4002], ["Hf", 0.3044, 0.0102, 0.0562], ["O", 0.9806, 0.2356, 0.0485], ["Hf", 0.6967, 0.3307, 0.1667], ["O", 0.2143, 0.7619, 0.6642], ["O", 0.4521, 0.5205, 0.3104], ["O", 0.5097, 0.0958, 0.3914], ["O", 0.8059, 0.9784, 0.4005], ["Ga", 0.995, 0.7628, 0.4564], ["Ga", 0.9438, 0.2735, 0.4688], ["O", 0.4936, 0.5501, 0.0491], ["Ga", 0.0404, 0.9253, 0.2073], ["O", 0.1605, 0.7424, 0.4068], ["O", 0.838, 0.7145, 0.4513], ["N", 0.5893, 0.7183, 0.7492], ["O", 0.9568, 0.8205, 0.3047], ["O", 0.6721, 0.4923, 0.1614], ["N", 0.6066, 0.2876, 0.3157], ["O", 0.6133, 0.769, 0.4964], ["O", 0.3597, 0.638, 0.5102], ["O", 0.051, 0.9544, 0.8904], ["Ga", 0.14, 0.584, 0.4012], ["Ga", 0.5713, 0.8383, 0.6383], ["Ga", 0.7359, 0.3318, 0.8682], ["Ga", 0.0381, 0.0988, 0.9647], ["N", 0.0192, 0.8052, 0.0843], ["O", 0.245, 0.9989, 0.4626], ["Ga", 0.6785, 0.7636, 0.8811], ["Hf", 0.6902, 0.1111, 0.3343], ["O", 0.0494, 0.3041, 0.3249], ["Ga", 0.3543, 0.4781, 0.5422], ["O", 0.4286, 0.9314, 0.1632], ["Ga", 0.9307, 0.1717, 0.7009], ["O", 0.4343, 0.3565, 0.4921], ["O", 0.912, 0.3211, 0.6319], ["O", 0.6284, 0.9409, 0.2876], ["Ga", 0.1001, 0.6499, 0.7014], ["Hf", 0.9131, 0.4893, 0.6131], ["O", 0.7679, 0.6411, 0.9471], ["Ga", 0.8781, 0.8872, 0.0305], ["O", 0.625, 0.9754, 0.6837], ["N", 0.2894, 0.2, 0.273], ["Hf", 0.7224, 0.0308, 0.8046], ["O", 0.7686, 0.2002, 0.7852], ["O", 0.6105, 0.7183, 0.2651], ["O", 0.9967, 0.5249, 0.7579], ["O", 0.4121, 0.8378, 0.6214], ["Ga", 0.4752, 0.9552, 0.3382], ["O", 0.1833, 0.1323, 0.0316], ["O", 0.993, 0.1417, 0.5487], ["O", 0.7564, 0.5563, 0.6446], ["Ga", 0.212, 0.3439, 0.3084], ["Ga", 0.3179, 0.815, 0.2261], ["Ga", 0.5482, 0.1695, 0.0175], ["O", 0.0364, 0.614, 0.5458], ["O", 0.8799, 0.0179, 0.7169], ["O", 0.9068, 0.4356, 0.444], ["Hf", 0.6076, 0.9323, 0.102], ["O", 0.4579, 0.5267, 0.6697], ["N", 0.1512, 0.3937, 0.9508], ["N", 0.0557, 0.5658, 0.2619], ["O", 0.3439, 0.6868, 0.1438], ["Ga", 0.9538, 0.4461, 0.2913]]}, "structure_after_r2scan": {"lattice_angstrom": [[11.65, -0.005, 0.092], [-0.005, 11.643, -0.002], [0.092, -0.002, 11.257]], "sites_fractional": [["O", 0.9526, 0.0262, 0.0858], ["O", 0.8623, 0.3544, 0.1995], ["O", 0.024, 0.1998, 0.8262], ["O", 0.9726, 0.5617, 0.0431], ["Ga", 0.4352, 0.6941, 0.0094], ["O", 0.2084, 0.9357, 0.1978], ["O", 0.3723, 0.6388, 0.873], ["Ga", 0.9534, 0.0144, 0.4616], ["Hf", 0.6875, 0.6498, 0.1131], ["Ga", 0.9471, 0.8849, 0.7581], ["N", 0.0034, 0.7326, 0.8039], ["Ga", 0.1927, 0.0799, 0.3422], ["Ga", 0.7175, 0.6444, 0.5184], ["O", 0.1777, 0.6271, 0.9641], ["Ga", 0.6091, 0.5577, 0.7234], ["O", 0.8328, 0.2013, 0.3842], ["Ga", 0.5248, 0.4169, 0.9565], ["Hf", 0.7658, 0.8224, 0.3167], ["Ga", 0.4531, 0.2106, 0.2828], ["Ga", 0.1264, 0.5133, 0.0801], ["O", 0.551, 0.1147, 0.1768], ["N", 0.802, 0.8818, 0.8685], ["O", 0.6266, 0.0373, 0.9576], ["O", 0.3982, 0.1441, 0.9888], ["Ga", 0.2583, 0.5018, 0.8694], ["Ga", 0.9195, 0.5895, 0.8909], ["O", 0.4397, 0.3252, 0.1364], ["N", 0.7642, 0.8592, 0.1343], ["O", 0.9972, 0.8881, 0.5628], ["N", 0.0344, 0.0565, 0.3121], ["O", 0.2442, 0.5371, 0.7036], ["Ga", 0.9685, 0.6791, 0.1697], ["O", 0.764, 0.1485, 0.183], ["Hf", 0.1249, 0.7906, 0.9309], ["Hf", 0.4945, 0.6706, 0.3863], ["O", 0.8721, 0.4128, 0.8896], ["Hf", 0.3861, 0.6818, 0.7037], ["Ga", 0.0099, 0.337, 0.9177], ["N", 0.2419, 0.4277, 0.1669], ["O", 0.3741, 0.3888, 0.9156], ["O", 0.8205, 0.6597, 0.2236], ["N", 0.6352, 0.3004, 0.9989], ["O", 0.276, 0.8792, 0.95], ["O", 0.2107, 0.4549, 0.4425], ["Ga", 0.3956, 0.4831, 0.1711], ["Hf", 0.2711, 0.8387, 0.5168], ["O", 0.629, 0.4447, 0.8293], ["O", 0.6096, 0.5468, 0.4628], ["N", 0.5733, 0.7774, 0.0104], ["N", 0.3917, 0.8232, 0.3723], ["Hf", 0.9321, 0.1811, 0.2075], ["Hf", 0.2829, 0.2883, 0.0398], ["Ga", 0.5391, 0.409, 0.415], ["Hf", 0.3044, 0.0078, 0.0504], ["O", 0.9862, 0.2365, 0.0479], ["Hf", 0.694, 0.3313, 0.1749], ["O", 0.22, 0.7587, 0.6791], ["O", 0.4518, 0.5189, 0.3153], ["O", 0.5045, 0.0938, 0.4018], ["O", 0.8031, 0.9791, 0.4062], ["Ga", 0.9936, 0.7651, 0.4619], ["Ga", 0.9428, 0.2766, 0.4665], ["O", 0.497, 0.5464, 0.0527], ["Ga", 0.0383, 0.926, 0.204], ["O", 0.1591, 0.7457, 0.4113], ["O", 0.8384, 0.7171, 0.4577], ["N", 0.5901, 0.719, 0.7433], ["O", 0.9563, 0.823, 0.3081], ["O", 0.6732, 0.4921, 0.1695], ["N", 0.6005, 0.2877, 0.3281], ["O", 0.6187, 0.7709, 0.4881], ["O", 0.359, 0.6409, 0.515], ["O", 0.0506, 0.9537, 0.8749], ["Ga", 0.1372, 0.587, 0.398], ["Ga", 0.5747, 0.8422, 0.6323], ["Ga", 0.7397, 0.3321, 0.8712], ["Ga", 0.0412, 0.0977, 0.9564], ["N", 0.0193, 0.8074, 0.0777], ["O", 0.2364, 0.9922, 0.4668], ["Ga", 0.682, 0.7649, 0.8754], ["Hf", 0.6856, 0.1114, 0.3407], ["O", 0.0462, 0.3057, 0.3223], ["Ga", 0.3364, 0.4803, 0.5603], ["O", 0.4277, 0.9319, 0.1608], ["Ga", 0.9309, 0.1753, 0.6996], ["O", 0.4178, 0.3606, 0.5032], ["O", 0.9101, 0.323, 0.6312], ["O", 0.6273, 0.9406, 0.2923], ["Ga", 0.1051, 0.6442, 0.6991], ["Hf", 0.9147, 0.4897, 0.6145], ["O", 0.7698, 0.6414, 0.9417], ["Ga", 0.8787, 0.8875, 0.021], ["O", 0.628, 0.9792, 0.6749], ["N", 0.2858, 0.1994, 0.2781], ["Hf", 0.724, 0.0315, 0.7995], ["O", 0.7709, 0.2005, 0.7873], ["O", 0.6077, 0.72, 0.2601], ["O", 0.0097, 0.5177, 0.7567], ["O", 0.4163, 0.8418, 0.6241], ["Ga", 0.4735, 0.9557, 0.3401], ["O", 0.1855, 0.1295, 0.0246], ["O", 0.9983, 0.1455, 0.5457], ["O", 0.7608, 0.5571, 0.6491], ["Ga", 0.2097, 0.3441, 0.3125], ["Ga", 0.316, 0.8173, 0.226], ["Ga", 0.5501, 0.1674, 0.0216], ["O", 0.0361, 0.6151, 0.5434], ["O", 0.8789, 0.0246, 0.7093], ["O", 0.9049, 0.4409, 0.4414], ["Hf", 0.6096, 0.9296, 0.1022], ["O", 0.4645, 0.5279, 0.672], ["N", 0.1551, 0.394, 0.9503], ["N", 0.0568, 0.5684, 0.2548], ["O", 0.3423, 0.6866, 0.146], ["Ga", 0.9532, 0.4488, 0.2845]]}, "run_times": ["r²SCAN and HSE06 on the channel's crystal in our DFT code (4 atoms): 11 s on 16 vCPUs (Intel Xeon).", "melt, quench and vibrations of the glass with PET-MAD, 6 runs (115 atoms): 919 to 2,031 s each on 4 vCPUs (AMD EPYC, Intel Xeon).", "r²SCAN relaxation of the glass in our DFT code, 6 runs (115 atoms): 330 to 796 s each on 16 vCPUs (Intel Xeon).", "levels of the glass in our DFT code, once with HSE06 and twice with dielectric-dependent PBE0, 6 runs (115 atoms): 589 to 948 s each on 16 vCPUs (Intel Xeon).", "melt and quench of the insulator on the channel with PET-MAD, 10 runs (301 atoms): 1,231 to 2,508 s each on 16 vCPUs (AMD EPYC).", "r²SCAN relaxation of the stack in our DFT code, 10 runs (391 atoms): 452 to 1,225 s each on 16 vCPUs (AMD EPYC, Intel Xeon)."]}